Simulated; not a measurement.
{"formula": "Ce2UOs3", "space_group": "R-3m", "property": "Mössbauer parameters", "of": {"nucleus": "189Os"}, "method": {"name": "r²SCAN", "program": "dft", "known_error": "These runs use's own PAW data, which differ from the ground state's."}, "notes": ["The parameters are for atoms at rest. Velocities are for the γ ray of 36.2 keV. The coupling is eQVzz, for the ground level's tabulated quadrupole moment Q of +860 mb (Stone, IAEA, INDC(NDS)-0833, 2021).", "The isomer shift is against a source of ¹⁸⁹Ir, from the density at the nucleus by a straight line that is fitted to the measured shifts of 5 sites. So few sites, none of them in an alloy, make the known error itself unsure, and three of them are complex ions, which we calculated in salts of our own choice. We haven't compared this nucleus's calculated couplings with measured ones.", "Spin–orbit coupling is left out, which can move the gradients at and beside Ce, U and Os. In our tests it moved some heavy elements' by next to nothing, and Bi's in Bi₂Se₃ by over half.", "The remaining notes are on the crystal's structure and ground state.", "r²SCAN leaves the 4f electron of trivalent Ce at the Fermi level, which can make an insulator a metal. A partly filled 4f shell has several states in r²SCAN, and a calculation can end in one that is up to 0.1 eV per atom above the lowest.", "DFT can miss strong correlation in the 5f bands of uranium, so the real states at the Fermi level may be quite different."], "structure": {"cell": {"a": 5.788, "c": 12.231}, "sites": [["Ce", "6c", 0, 0, 0.3791], ["U", "3a", 0, 0, 0], ["Os", "9d", 0.5, 0, 0.5]], "relaxed_in": "r²SCAN", "starting_structure": "a guess, made by putting other elements into another crystal's structure, and relaxing or resizing it with learned potentials"}, "values": {"sites": {"Os": {"isomer_shift_mm_per_s": -1.47, "quadrupole_coupling_mm_per_s": 27.76, "Vzz_1e21_V_per_m2": 39.0, "asymmetry": 0.02, "Vzz_axis": "towards a neighbouring U"}}}, "ground_state": {"method": "r²SCAN", "program": "dft", "energy_above_hull_meV_per_atom": 0, "magnetic_order": "none"}, "notes_on_the_results": {"notes": ["By Löwdin's projections in the DFT code, Os's d orbitals hold 6.87 electrons, and dxy + dx²−y² − (dxz + dyz)/2 − dz² is +0.08, with z along the axis of Vzz. These counts move charge from anions to cations, so they compare only between sites with like neighbours, and to about 0.03 electron. A positive imbalance makes Vzz more positive, but uneven p orbitals, which aren't counted, often outweigh it."]}, "run_times": {"this_property": ["r²SCAN single point with electric field gradients (6 atoms, 3,872 k-points): 3.3 min on 4 vCPUs (Intel Xeon).", "r²SCAN single point with electric field gradients on a coarser k-mesh as a check (6 atoms, 12×12×12 k-mesh): 31 s on 4 vCPUs (Intel Xeon).", "r²SCAN single point (6 atoms, 784 k-points): 74 s on 4 vCPUs (Intel Xeon).", "Together these used 20 vCPU-minutes."]}}